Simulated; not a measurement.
{"formula": "PdTe2", "space_group": "P-3m1", "property": "relaxed structure and ground state", "method": {"name": "PBEsol", "program": "dft", "in_general": "The crystal is relaxed with density functional theory in a plane-wave PAW code, using PBEsol, a GGA functional, with spin. DFT starts from a learned potential's guess (PET-MAD or PET-OMat) where that lies near the starting structure, and from the starting structure too where the guess goes far. A few collinear magnetic orders are tried wherever a moment survives, and the relaxation keeps the starting symmetry unless such an order lowers it. All this is at 0 K, for perfectly ordered crystals, without zero-point energy, spin–orbit coupling, a Hubbard U or long-range dispersion forces."}, "structure": {"cell": {"a": 4.04, "c": 5.069}, "sites": [["Pd", "1a", 0, 0, 0], ["Te", "2d", "1/3", "2/3", 0.267]], "relaxed_in": "PBEsol", "starting_structure": "a measured one from the Crystallography Open Database", "before_relaxation": {"space_group": "P-3m1", "cell": {"a": 4.024, "c": 5.113}, "sites": [["Pd", "1a", 0, 0, 0], ["Te", "2d", "1/3", "2/3", 0.2663]]}}, "values": {"volume_Å3_per_atom": 23.89, "density_g_per_cm3": 8.38, "formation_energy_eV_per_atom": -0.368, "band_gap_eV": 0.0, "magnetic_order": "none"}, "measured": ["Measured at 113 K: a = 4.024 Å and c = 5.113 Å (Pell et al., Acta Crystallographica C, 1996; COD 2004955). The relaxed volume is 0.1% smaller. In the measured cell, the relaxed fractional coordinates put every atom within 0.01 Å of its measured place."], "notes_on_the_results": {"notes": ["Relaxed PdTe₂: space group P-3m1, 3 atoms in the primitive cell, 23.89 Å³ per atom, 8.38 g/cm³", "Neighbours: Pd has 6 Te at 2.70 Å [PdTe₆ octahedron, angles 83 to 97°]. Te has 3 Pd at 2.70 Å.", "The strongest bonds, judged by their lengths, form layers, and the shortest contact between those is Te–Te at 3.32 Å.", "Formation energy: −0.368 eV per atom, from fcc Pd (space group Fm-3m) and trigonal Te (space group P3_121).", "Magnetism: no moments. No lower state came from starting with parallel spins.", "Band gap (PBEsol): none, so it is a metal. The density of states at the Fermi level, averaged over about 0.1 eV, is 0.48 per eV per atom."]}, "run_times": {"this_calculation": ["PBEsol single point, 4 runs (3 atoms): from 4 s (525 k-points, spin-polarised, light settings) to 7 s (525 k-points, light settings) on 4 vCPUs, summing to 22 s.", "PBEsol relaxation (3 atoms, 486 k-points, 7 steps): 17 s on 4 vCPUs (Intel Xeon).", "PBEsol relaxation (3 atoms, 3,757 k-points, 5 steps): 6 s on 16 vCPUs (AMD EPYC).", "PBEsol single point with band energies (3 atoms, 800 k-points, bands at 359 k-points): 7 s on 4 vCPUs (AMD EPYC).", "Together these used 4.7 vCPU-minutes."]}}